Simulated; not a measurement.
{"formula": "AgBiS2", "space_group": "R-3m", "property": "Raman spectrum", "method": {"name": "harmonic modes at Γ, from force constants, Born charges and Raman tensors by perturbation theory in r²SCAN, with Placzek's formula for a powder's areas at 532 nm and 300 K, off resonance", "program": "The DFT code, with our own scripts for the modes, their symmetries and their areas", "known_error": "In our tests on 40 insulators, half of 110 measured Raman lines were met within 1.4%, and nine in ten within 7%; the line of largest area was the one that is measured strongest in 8 of 10 crystals (whose spectra we took from memory), and no efficiency was set against a measured one."}, "notes": ["Strongest means of largest area. Widths aren't calculated, and a narrow line may stand taller.", "Only a few kinds of bond are examined in naming a mode's motion, so it may also stretch others.", "Wavevectors q are in the reciprocal axes of the conventional cell.", "The vibrations are calculated without spin–orbit coupling, which can shift them with such heavy atoms.", "The remaining notes are on the crystal's structure and ground state.", "A measured crystal that otherwise matches it is reported with a distortion to a lower symmetry, which the calculated one lacks.", "A real form can lie above another if it is made at high pressure or temperature. DFT can also misrank two forms, as r²SCAN puts rutile above anatase, and hcp Co above bcc.", "r²SCAN puts Cu's and Ag's filled d levels too high, so such a compound's gap is typically 0.6 to 1.1 eV too narrow, and can close.", "With spin–orbit coupling a gap in r²SCAN is usually too narrow, so it needn't be nearer the real one than the gap without."], "caution": "Some of these results are doubtful; see the notes after them.", "structure": {"cell": {"a": 4.027, "c": 19.014}, "sites": [["Ag", "3a", 0, 0, 0], ["Bi", "3b", 0, 0, 0.5], ["S", "6c", 0, 0, 0.2524]], "relaxed_in": "r²SCAN", "starting_structure": "a measured one from the Crystallography Open Database"}, "values": {"lines_allowed_by_symmetry": 2, "strongest_line_cm-1": 253, "strongest_line_percent_of_area": 57, "strongest_line_efficiency_1e-9_per_cm_per_sr": 36000, "total_efficiency_1e-9_per_cm_per_sr": 63000, "lines": [{"frequency_cm-1": 197, "symmetry": "Eg", "area_percent_of_strongest": 76, "kinetic_energy_and_motion": "S 100%; stretches Bi–S and Ag–S"}, {"frequency_cm-1": 253, "symmetry": "A1g", "area_percent_of_strongest": 100, "kinetic_energy_and_motion": "S 100%; stretches Bi–S and Ag–S"}], "optical_modes_by_where_symmetry_allows_them": {"Raman": "A1g + Eg", "infrared": "2A2u + 2Eu"}, "mean_electronic_permittivity": 14.63}, "ground_state": {"method": "r²SCAN", "program": "dft", "energy_above_hull_meV_per_atom": 10, "magnetic_order": "none"}, "notes_on_the_results": {"notes": ["The line at 197 cm⁻¹ is 76% as strong as the strongest, so the calculation's error could make them change places.", "In the vibration at 253 cm⁻¹, with the largest move of an atom taken as 0.1 Å, the first-order changes of length include +0.06 Å for Ag–S (2.79 Å long) and −0.06 Å for Bi–S (2.84 Å long).", "With a least direct gap of only 1.54 eV in r²SCAN, the Raman strengths are rough, and in our test a gap of 1.2 eV gave ZnO the wrong strongest line. They grow fast as a gap narrows, so any error in the gap shows in them, and a laser of 2.33 eV that is near the real gap, or above it, gives other strengths, by resonance.", "Its harmonic spectrum, by frozen waves, has a mode of 47i cm⁻¹ at q = (0, 0, 3/2), so the crystal may distort at 0 K, and all of this is for the undistorted structure.", "The remaining notes are on the crystal's structure and ground state.", "The crystal's relaxation began in space group P-3m1 with 12 atoms in the primitive cell, and ended within 0.03 Å of the higher symmetry of space group R-3m.", "The crystal lies 10 meV per atom above another structure of this formula, one from our own calculations in space group P3_121."]}, "run_times": {"this_property": ["r²SCAN DFPT Γ-point phonons, permittivity and Born charges with their ground state (4 atoms, 196 k-points, 784-point k-mesh for the density and further k-points of its own for the field's response): 71 s on 4 vCPUs (AMD EPYC).", "r²SCAN DFPT Γ-point phonons with their ground state (4 atoms, 864 k-points): 16 s on 16 vCPUs (AMD EPYC).", "r²SCAN DFPT Raman tensors and χ⁽²⁾ with their ground state (4 atoms, 6×6×6 k-mesh, 12×12×12 k-mesh for the density and further k-points of its own for the field's response): 95 s on 16 vCPUs (Intel Xeon).", "Together these used 34 vCPU-minutes."]}}